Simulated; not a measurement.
{"formula": "SrPt3Si2", "space_group": "P6_3/mmc", "property": "orbital make-up of the electronic states", "method": {"name": "r²SCAN, with Löwdin's projections of the states", "program": "our DFT code", "known_error": "In our tests on 61 crystals, our DFT code and VASP agreed within 0.05 eV on a centre and 1 point on a share nine times in ten, but another choice of orbitals often changes a share by 10 to 60% of itself, and typically moves a centre by 0.1 eV, or by 0.3 for an early metal's d and 0.7 for a metal's p."}, "notes": ["Our DFT code projects the states on free atoms' orbitals, made orthogonal by Löwdin's method, and our own script averages over energy, so counts and shares are approximate.", "A shell's centre is the mean energy of the middle 80% of its filled states, over all its element's atoms, and its marks are the means around their 10% and 90% points. Its count includes its share of the bonds, so a formally empty shell has one too.", "Energies are from the Fermi level, and states are counted down to −12 eV, or −17 for Si 3p. A shell may have gaps between its marks, so its centre is a mean and needn't be a level. Weight in a distant band can pull a mark far out, and the centre too.", "Densities of states are of both spins, and are converged to about 5%, except beside narrow peaks and in dips. Those at the Fermi level are averaged over about 0.1 eV, so beside a steep edge they take in its tail.", "The rest of the states lies in shells that aren't named, such as most elements' outer s, or in no orbital, as between the atoms. Most metals' empty p shells aren't projected on, so their neighbours' counts and shares take in part of that weight.", "The empty d shell of Sr is projected on for the shares, and not for the counts.", "The d shell of Sr is wide enough to take in part of the neighbours' states, so its weight at the Fermi level can be too high.", "These states are calculated without spin–orbit coupling, which would split Pt 5d."], "caution": "The crystal's structure or ground state is in some doubt; see the notes after the results.", "structure": {"cell": {"a": 4.19, "c": 14.657}, "sites": [["Sr", "2b", 0, 0, 0.25], ["Pt", "2a", 0, 0, 0], ["Pt", "4f", "1/3", "2/3", 0.0929], ["Si", "4f", "1/3", "2/3", 0.5862]], "relaxed_in": "r²SCAN", "starting_structure": "a calculated one from the Alexandria database"}, "values": {"filled_shells": {"Pt 5d": {"electrons_per_atom": 9.0, "centre_eV": -4.03, "lower_mark_eV": -6.6, "upper_mark_eV": -2.0}, "Si 3p": {"electrons_per_atom": 3.0, "centre_eV": -4.21, "lower_mark_eV": -7.5, "upper_mark_eV": -0.7}}, "states_at_the_fermi_level_per_eV_per_atom": 0.39, "mean_states_per_eV_per_atom_in_ranges_from_the_fermi_level": {"−1.5 to 0 eV": 0.39, "−0.3 to 0 eV": 0.44, "0 to 0.3 eV": 0.29, "0 to 1.5 eV": 0.33}, "shares_at_the_fermi_level_percent": {"Pt 5d": 33, "Si 3p": 32, "Sr 4d": 18, "the rest": 17}, "states_at_the_fermi_level_per_eV_per_atom_of_its_element": {"Sr 4d": 0.42, "Pt 5d": 0.26, "Si 3p": 0.36}}, "ground_state": {"method": "r²SCAN", "program": "our DFT code", "energy_above_hull_meV_per_atom": 77, "magnetic_order": "none"}, "notes_on_the_results": {"notes": ["Within 1.5 eV of the Fermi level the density of states, per eV and atom and averaged over about 0.1 eV, is highest (0.47) at −0.15 eV. Within 1.5 eV of the Fermi level it is lowest (0.17) at +0.40 eV.", "The remaining notes are on the crystal's structure and ground state.", "Another structure of this formula, one from Alexandria in space group P6/mmm, lies 10 meV per atom below the crystal."]}, "run_times": {"this_property": ["Our DFT code, r²SCAN single point with density of states, 2 runs (12 atoms, 300 k-points, 1,620-point k-mesh for the density of states): 9 to 23 s each on 16 vCPUs.", "Of these, the runs added for the analysis of the shells (methods run: r²SCAN) used 6.1 vCPU-minutes.", "Of these, the runs added for the analysis of the Fermi level (methods run: r²SCAN) used 2.4 vCPU-minutes.", "A calculation may also rest on runs that weren't added for it."]}}